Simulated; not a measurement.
{"formula": "RuGa3", "space_group": "P4_2/mnm", "property": "lattice thermal conductivity", "of": {"temperature_K": 600}, "method": {"name": "the phonons' Boltzmann equation with three-phonon, four-phonon and isotope scattering, and wave-like tunnelling between branches, on forces from r²SCAN", "program": "The DFT code, phono3py 4.13 and FourPhonon 1.3, with our own scripts for the force constants", "known_error": "In our test of r²SCAN near 300 K on 44 crystals that are bonded in three dimensions, it lay typically 13% above single crystals' measured values and 50% above polycrystals', and one in ten was off by a factor of 2."}, "notes": ["The conductivity is a mean over directions, for the perfect lattice as it is at 0 K, whether or not that survives to this temperature.", "The force constants were fitted to the forces in 68 randomly displaced supercells, with Born charges found by perturbation theory with r²SCAN.", "The strongest bonds set the cubic forces' share, which says little of a loosely held atom.", "The carriers' medians are weighted by the heat that each mode carries, and that of the free path needn't be the product of the other two. These medians follow whichever modes still carry the heat, so more scattering can raise them.", "Branches are counted from the lowest at each wavevector.", "The phonons' mesh has 567 wavevectors, and a listed mode's share of the heat is that of all its equivalent wavevectors together. The modes nearest Γ also stand for the longer waves that the mesh misses, so their shares, and those of the lowest frequencies, depend on the mesh.", "Tunnelling between branches is in the conductivity, and is left out of the shares of the heat and of the medians.", "The grains' walls are taken to scatter every phonon. The values by axis within one grain have the bulk crystal's tunnelling.", "An element's sites are numbered in the order in which the structure lists them.", "Wavevectors q are in the reciprocal axes of the conventional cell.", "The remaining notes are on the crystal's structure and ground state.", "In an intermetallic compound, boride, carbide or silicide of a transition metal, the gap in r²SCAN can be too wide as well as too narrow."], "structure": {"cell": {"a": 6.461, "c": 6.727}, "sites": [["Ru", "4f", 0.1598, 0.1598, 0], ["Ga", "4c", 0, 0.5, 0], ["Ga", "8j", 0.3455, 0.3455, 0.2655]], "relaxed_in": "r²SCAN", "starting_structure": "a measured one from the Crystallography Open Database"}, "values": {"conductivity_W_per_m_K": 2.9, "conductivity_by_axis_W_per_m_K": {"a": 3.0, "b": 3.0, "c": 2.7}, "isotopically_pure_conductivity_W_per_m_K": 2.9, "conductivity_in_100_nm_grains_W_per_m_K": 2.2, "conductivity_by_axis_within_one_100_nm_grain_W_per_m_K": {"a": 2.2, "b": 2.2, "c": 2.0}, "frequency_below_which_heat_is_carried_in_100_nm_grains_cm-1": {"50%": 67, "90%": 196}, "percent_of_heat_by_the_lowest_three_branches_in_100_nm_grains": 51, "lattice_thermal_diffusivity_mm2_per_s": 1.2, "isochoric_heat_capacity_MJ_per_m3_K": 2.32, "heat_carriers": {"median_free_path_nm": 24, "median_speed_km_per_s": 2.5, "median_lifetime_ps": 7.6, "percent_of_heat_capacity_that_carries_half_the_heat": 0.64}, "frequency_below_which_heat_is_carried_cm-1": {"50%": 50, "90%": 178}, "percent_of_heat_by_frequency_cm-1": {"0 to 25": 14, "25 to 50": 36, "50 to 75": 17, "75 to 100": 8, "100 to 125": 8, "125 to 150": 4, "150 to 175": 2, "175 to 200": 4, "200 to 225": 3, "over 225": 3}, "percent_of_heat_by_branch": {"1": 22, "2": 20, "3": 21, "4": 3, "5": 3, "6": 0, "7 to 48": 31}, "modes_that_carry_the_most_heat": [{"branch": 3, "at": "q = (1/9, 0, 0)", "equivalent_wavevectors": 4, "frequency_cm-1": 31, "speed_km_per_s": 5.3, "lifetime_ps": 38, "percent_of_heat": 7.0}, {"branch": 2, "at": "q = (1/9, 0, 0)", "equivalent_wavevectors": 4, "frequency_cm-1": 19, "speed_km_per_s": 3.3, "lifetime_ps": 60, "percent_of_heat": 4.3}, {"branch": 3, "at": "q = (1/9, 0, 1/7)", "equivalent_wavevectors": 8, "frequency_cm-1": 48, "speed_km_per_s": 5.0, "lifetime_ps": 10, "percent_of_heat": 3.5}, {"branch": 1, "at": "q = (1/9, 0, 1/7)", "equivalent_wavevectors": 8, "frequency_cm-1": 23, "speed_km_per_s": 2.5, "lifetime_ps": 41, "percent_of_heat": 3.4}, {"branch": 3, "at": "q = (1/9, 1/9, 0)", "equivalent_wavevectors": 4, "frequency_cm-1": 45, "speed_km_per_s": 5.2, "lifetime_ps": 18, "percent_of_heat": 3.0}, {"branch": 2, "at": "q = (1/9, 0, 1/7)", "equivalent_wavevectors": 8, "frequency_cm-1": 30, "speed_km_per_s": 3.1, "lifetime_ps": 20, "percent_of_heat": 2.7}, {"branch": 1, "at": "q = (1/9, 0, 0)", "equivalent_wavevectors": 4, "frequency_cm-1": 19, "speed_km_per_s": 3.2, "lifetime_ps": 38, "percent_of_heat": 2.6}, {"branch": 3, "at": "q = (0, 0, 1/7)", "equivalent_wavevectors": 2, "frequency_cm-1": 33, "speed_km_per_s": 4.5, "lifetime_ps": 26, "percent_of_heat": 2.4}], "heat_capacity_weighted_anharmonic_linewidth_percent_of_frequency": 2.6, "cubic_forces_at_classical_thermal_displacements_percent_of_harmonic": 20, "four_phonon_percent_of_heat_carrying_phonons_scattering": 12, "tunnelling_percent_of_conductivity": 11}, "ground_state": {"method": "r²SCAN", "program": "dft", "energy_above_hull_meV_per_atom": 0, "magnetic_order": "none"}, "notes_on_the_results": {"notes": ["The conductivity would be 14% higher without four-phonon scattering, and unchanged in the relaxation-time approximation.", "Our own correction for the longest sound waves, which phono3py's mesh samples poorly, gives 13% of the conductivity.", "Tunnelling isn't calculated again for the mean values without four-phonon scattering, with one isotope of each element and in grains, but is held at 0.32 W/(m K).", "By the fitted force constants, the lowest optical mode at Γ is 68 cm⁻¹, with 100% of its kinetic energy on Ga (58% on Ga1 and 42% on Ga2); and the lowest mode of the waves that double the cell, at R, is 61 cm⁻¹, with 86% of its kinetic energy on Ga (51% on Ga1 and 36% on Ga2) and 14% on Ru.", "A separate calculation of its harmonic spectrum, by frozen waves, found no imaginary mode at its own wavevectors."]}, "run_times": {"this_property": ["Drawing of randomly displaced supercells: 1 s on 4 vCPUs (AMD EPYC).", "r²SCAN single point, 72 runs: from 9 s (48 atoms, 2×2×2 k-mesh) to 47 s (80 atoms, 9 k-points) on 16 vCPUs, summing to 28 min.", "r²SCAN DFPT permittivity and Born charges with their ground state (16 atoms, 5×5×5 k-mesh, further k-points of its own for the field's response): 34 s on 16 vCPUs (AMD EPYC).", "phono3py and FourPhonon, phonon Boltzmann transport with three-phonon scattering and randomly sampled four-phonon processes, after a fit of force constants to given forces (16 atoms, 567 three-phonon q-points): 4.0 min on 16 vCPUs (AMD EPYC).", "Together these used 8.7 vCPU-hours."]}}